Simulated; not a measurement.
{"formula": "CaSnI", "space_group": "R-3m", "property": "effective masses", "method": {"name": "r²SCAN+rVV10 without spin–orbit coupling or phonons, as the bare bands' conductivity masses, averaged over each edge's carriers at 300 K", "program": "The DFT code and BoltzTraP2 26.3.1", "known_error": "In our tests against HSE06 with spin–orbit coupling, r²SCAN's mean masses were 8% off for the electrons of 12 semiconductors and 13% off for the holes of nine, which were mostly too light."}, "notes": ["A carrier's mass is the harmonic mean over directions.", "The distance to the next band is the least at one k-point, among the states within 0.1 eV of the edge.", "Spin–orbit coupling on its heavy atoms can change the masses markedly.", "Coordinates of k are in the reciprocal axes of the conventional cell."], "caution": "Some of these results are doubtful; see the notes after them.", "values": {"electron_mass_mₑ": 0.33, "electron_masses_by_direction_mₑ": {"in the ab plane": 0.22, "along c": 50}, "electron_density_of_states_mass_mₑ": 2.9, "effective_density_of_conduction_states_at_300_K_per_cm3": 1.2e+20, "conduction_bottom_at": "zone-boundary point k = (0, 0.5, 1)", "distance_to_the_next_conduction_band_eV": 0.62, "hole_mass_mₑ": 0.5, "hole_masses_by_direction_mₑ": {"in the ab plane": 0.68, "along c": 0.33}, "hole_density_of_states_mass_mₑ": 0.5, "effective_density_of_valence_states_at_300_K_per_cm3": 8.8e+18, "valence_top_at": "zone-boundary point k = (0, 0, 1.5)", "distance_to_the_next_valence_band_eV": 0.49}, "structure": {"cell": {"a": 4.453, "c": 36.762}, "sites": [["Ca", "6c", 0, 0, 0.0717], ["Sn", "6c", 0, 0, 0.3509], ["I", "6c", 0, 0, 0.2136]], "relaxed_in": "r²SCAN+rVV10", "starting_structure": "a calculated one from the Alexandria database"}, "ground_state": {"method": "r²SCAN+rVV10", "program": "dft", "energy_above_hull_meV_per_atom": 41, "magnetic_order": "none"}, "notes_on_the_results": {"notes": ["HSE06 puts the conduction bottom at zone-boundary point k = (0.5, 0, 0.5), so the electrons' masses may differ from these.", "The remaining notes are on the crystal's structure and ground state.", "At its size, the gap in r²SCAN+rVV10 is typically 20 to 40% too narrow, by our tests, and can be under half the real one."]}, "run_times": {"this_property": ["r²SCAN+rVV10 single point with band energies, 2 runs (6 atoms, 98 k-points): 7 s (bands at 1 k-point) and 10 s (bands at 42 k-points) on 4 vCPUs (Intel Xeon).", "r²SCAN+rVV10 single point with band energies, 5 runs (6 atoms, 98 k-points): from 4 s (bands at 253 k-points) to 13 s (bands at 320 k-points) on 16 vCPUs, summing to 42 s.", "BoltzTraP2, band interpolation and Boltzmann transport (6 atoms, 2 bands, 642 irreducible k-points): 42 s on 4 vCPUs (AMD EPYC).", "Together these used 15 vCPU-minutes."]}}